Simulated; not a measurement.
{"formula": "SrMg2Bi2", "space_group": "C2/m", "property": "relaxed structure and formation energy", "method": {"name": "r²SCAN+rVV10", "program": "dft"}, "notes": ["A learned potential took the relaxation's first steps, and DFT finished it. No distortion of lower symmetry was looked for, except any that an order of spins or orbitals brings, so the crystal may be unstable against one.", "The hull is built from a list of measured and predicted phases of these elements, in the same method. Most of those were relaxed by a learned potential and then loosely by DFT, which in a few left the potential's cell as it was.", "Without spin–orbit coupling, which lowers free atoms of Tl, Pb, Bi and Po, the cohesive energy is too high.", "The formation energy is relative to fcc Sr (ferromagnetic in r²SCAN+rVV10, unlike the real metal; the moments lower that metal by about 8 meV per Sr atom), hcp Mg and rhombohedral Bi.", "Without spin–orbit coupling, the gap in r²SCAN+rVV10 of a compound of Pb, Bi or Po can be far wider than the real one, as it is in PbTe and Bi₂Te₃.", "With spin–orbit coupling a gap in r²SCAN+rVV10 is usually too narrow, so it needn't be nearer the real one than the gap without."], "caution": "Some of these results are doubtful; see the notes after them.", "structure": {"cell": {"a": 6.994, "b": 6.152, "c": 7.582, "beta": 105.36}, "sites": [["Sr", "2a", 0, 0, 0], ["Mg", "4h", 0, 0.246, 0.5], ["Bi", "4i", 0.3297, 0, 0.7481]], "relaxed_in": "r²SCAN+rVV10", "before_relaxation": {"source": "a calculated one from the Alexandria database", "space_group": "C2/m", "cell": {"a": 7.097, "b": 6.228, "c": 7.64, "beta": 105.52}, "sites": [["Sr", "2a", 0, 0, 0], ["Mg", "4h", 0, 0.2444, 0.5], ["Bi", "4i", 0.333, 0, 0.7523]]}}, "values": {"formation_energy_eV_per_atom": -0.664, "energy_above_hull_meV_per_atom": 89, "cohesive_energy_eV_per_atom": 2.8, "band_gap_eV": 0.37, "gap_is_direct": false, "least_direct_gap_eV": 0.6, "density_g_per_cm3": 5.85, "volume_Å3_per_atom": 31.46, "magnetic_order": "none", "formation_energy_with_spin_orbit_eV_per_atom": -0.637, "band_gap_with_spin_orbit_eV": 0.0, "states_at_fermi_level_with_spin_orbit_per_eV_per_atom": null, "dimensions_of_bonding": 3, "is_polar": false, "nearest_neighbours_Å": {"Mg–Bi": 2.93, "Sr–Bi": 3.36}, "neighbours": {"Sr": "6 Bi (2 at 3.36 and 4 at 3.65 Å)", "Mg": "4 Bi (2 at 2.93 and 2 at 2.97 Å) and 4 Mg (1 at 3.03, 1 at 3.12 and 2 at 3.50 Å)", "Bi": "4 Mg (2 at 2.93 and 2 at 2.97 Å) and 3 Sr (1 at 3.36 and 2 at 3.65 Å)"}, "shortest_distances_of_other_pairs_Å": {"Bi–Bi": 3.93}, "lowest_mixture_of_other_formulas": [{"formula": "Sr2Mg2Bi3", "space_group": "C2/m", "share_of_atoms": 0.7, "formation_energy_eV_per_atom": -0.816, "structure_is_from": "Alexandria"}, {"formula": "Mg3Bi2", "space_group": "P-3m1", "share_of_atoms": 0.25, "formation_energy_eV_per_atom": -0.31, "structure_is_from": "the Materials Project"}, {"formula": "Mg", "share_of_atoms": 0.05}], "energy_above_that_mixture_meV_per_atom": -15}, "notes_on_the_results": {"notes": ["The values with spin–orbit coupling rest on a further run, with no atom moved. All the others leave it out. In our tests on four compounds of Pb, formation energies lay 0.12 eV per atom below measured enthalpies on average without the coupling, and 0.03 below with it. Its states at the Fermi level have no value with spin–orbit coupling, since the mesh of k-points doesn't resolve so few.", "With a gap as narrow as this crystal's, r²SCAN+rVV10 can put the wrong valley lowest, as it does in Ge.", "The crystal lies 89 meV per atom above another structure of this formula, one from the Materials Project in space group P-3m1. That structure has a formation energy of −0.753 eV per atom and 31.6 Å³ per atom, and is listed with 5 atoms in its primitive cell. On its own mesh of k-points, that structure's gap is 1.1 eV in r²SCAN+rVV10. The Materials Project or the COD lists a sample in that space group.", "No moments survive from a start with parallel spins.", "The band gap is indirect, from Γ to the zone-boundary point k = (1, 0, 0). The least direct gap lies at Γ. Here k is in the reciprocal axes of the conventional cell.", "With spin–orbit coupling any gap is at most 0.02 eV."], "on_the_method": {"known_error": "On compounds with a large volume per atom in our tests, it missed measured formation enthalpies by 0.06 eV per atom and volumes by 1.7% on average. Its competing phases and elements may have used any of our builds. Put on one zero, their energies agreed within 0.13 meV per atom in nine of ten, but about one magnetic run in fifty ended in another state."}}, "run_times": {"relaxation_and_ground_state": ["The learned potential PET-MAD, first guess at the structure, which DFT may not use (5 atoms): 10 s on 4 vCPUs (Intel Xeon).", "r²SCAN+rVV10 single point, 5 runs (5 atoms): from 8 s (72 k-points, light settings) to 16 s (252 k-points) on 4 vCPUs (Intel Xeon), summing to 59 s.", "r²SCAN+rVV10 relaxation (5 atoms, 120 k-points, 6 steps): 6 s on 16 vCPUs (AMD EPYC).", "r²SCAN+rVV10 single point with band energies (5 atoms, 147 k-points, bands at 219 k-points): 6 s on 16 vCPUs (AMD EPYC).", "r²SCAN+rVV10 single point with band energies (5 atoms, 147 k-points, bands at 10 k-points): 13 s on 4 vCPUs (Intel Xeon).", "r²SCAN+rVV10+SOC single point with band energies (5 atoms, 72 k-points, bands at 10 k-points): 11 s on 16 vCPUs (Intel Xeon).", "r²SCAN+rVV10+SOC single point with density of states (5 atoms, 128 k-points, 1,024-point k-mesh for the density of states): 57 s on 16 vCPUs (Intel Xeon).", "Together these used 27 vCPU-minutes."]}}